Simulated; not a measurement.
{"formula": "LaUTiO6", "space_group": "P-31c", "property": "band gap", "method": {"name": "HSE06, without phonons or spin–orbit coupling", "program": "dft", "known_error": "We have no test on such magnets, and in our tests on four magnetic dioxides of actinides HSE06 missed the measured gap by 0.3 eV on average."}, "notes": ["HSE06's band edges were sought on its k-mesh, at points where the ground state's bands lie at or near their edges, and where its own levels pointed to a narrower gap. So a place that symmetry doesn't fix is usually taken from those bands, and is only rough.", "Spin–orbit coupling, which is left out, splits a partly filled f shell, and may change this gap markedly.", "Coordinates of k are in the reciprocal axes of the conventional cell.", "The remaining notes are on the crystal's structure and ground state.", "The ground state's moments on uranium are the spins alone, without the orbital moments that spin–orbit coupling brings. The real moments on uranium, and their order, may be quite different, or they may vanish.", "r²SCAN+U can choose the wrong magnetic order, or give one to a crystal that really has none."], "caution": "The crystal's structure or ground state is in some doubt; see the notes after the results.", "structure": {"cell": {"a": 5.494, "c": 10.098}, "sites": [["La", "2b", 0, 0, 0], ["U", "2c", "1/3", "2/3", 0.25], ["Ti", "2d", "2/3", "1/3", 0.25], ["O", "12i", 0.023, 0.3753, 0.6427]], "relaxed_in": "r²SCAN+U (U = 1 eV on uranium and 1.4 eV on Ti)", "starting_structure": "a calculated one from the Alexandria database"}, "values": {"band_gap_eV": 3.34, "gap_type": "direct", "valence_top_at": "near k = (0.29, 0, 0)", "conduction_bottom_at": "near k = (0.29, 0, 0)", "least_direct_gap_eV": 3.34, "band_gap_with_spin_orbit_eV": null, "sizes_of_the_largest_moments_within_atomic_spheres_μB": {"U": 0.88}}, "ground_state": {"method": "r²SCAN+U", "program": "dft", "energy_above_hull_meV_per_atom": 59, "band_gap_eV": 2.14, "band_gap_with_spin_orbit_eV": 1.97, "magnetic_order": "ferromagnetic", "kind_of_order_is_decided_in_this_method": false}, "notes_on_the_results": {"notes": ["Both edges belong to the majority spin.", "The valence bands are as high at Γ, to within 0.01 eV.", "HSE06 with spin–orbit coupling isn't set up here for magnets. The change that the coupling makes in r²SCAN+U would leave a gap of 3.17 eV, but what it does to this partly filled shell there needn't hold in HSE06.", "The remaining notes are on the crystal's structure and ground state.", "The magnetic order is undecided, since the lowest states are too close to rank with confidence."]}, "run_times": {"this_property": ["HSE06 single point with band energies, 2 runs (18 atoms, 32 k-points, bands at 2 k-points, spin-polarised): 2.3 to 3.5 min each on 16 vCPUs (Intel Xeon).", "PBEsol+U single point, 2 runs (18 atoms, 12 k-points, spin-polarised): 16 to 19 s each on 4 vCPUs (Intel Xeon).", "PBEsol+U search for the lowest filling of the orbitals (18 atoms, 12 k-points, spin-polarised, light settings): 45 s on 4 vCPUs (Intel Xeon).", "Together these used 97 vCPU-minutes."]}}